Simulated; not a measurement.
{"formula": "GaAs", "space_group": "F-43m", "property": "point defect", "of": {"defect": "H on As's site"}, "method": {"name": "DD-RSH-CAM supercell at one k-point, with the atoms relaxed from where r²SCAN left them after a search in PBEsol, and corrected for its size, with r²SCAN's changes of energy in a larger supercell of 128 atoms", "program": "VASP 6.6.1, with our DFT code for the band gap and the permittivities, and pydefect 0.10.1 for the correction", "known_error": "This sort of defect wasn't checked systematically, but donors' levels deeper than 0.1 eV were 0.4 eV from measured ones on average, and anion vacancies' 0.2 eV; those tests had no larger supercell and no relaxation in the hybrid. This method failed a later check on impurities of many sorts, though it would have passed without the cases in Ge. It missed 6 of 24 measured levels, and we allowed at most a fifth. With each missed one put at a band edge, it was off by 19% of the gap on average, and a guess of mid-gap by 28%. That leaves out 82 more, which it hadn't settled or hadn't been run for. Of the 17 in hosts other than Ge it missed 3, and was off by 14%, against that guess's 25%."}, "notes": ["Only the nearest neighbours are listed, so longer bonds may be left out."], "values": {"host_band_gap_eV": 1.53, "stable_charges": [2, 0, -2], "further_charges_may_be_stable": true, "transition_levels": [{"charges": "+2/0", "above_valence_band_eV": 0.62, "below_conduction_band_eV": 0.91}, {"charges": "0/-2", "above_valence_band_eV": 1.19, "below_conduction_band_eV": 0.34}]}, "structure": {"cell": {"a": 5.666}, "sites": [["Ga", "4a", 0, 0, 0], ["As", "4c", 0.25, 0.25, 0.25]], "relaxed_in": "r²SCAN", "starting_structure": "a measured one from the Crystallography Open Database"}, "ground_state": {"method": "r²SCAN", "program": "our DFT code", "energy_above_hull_meV_per_atom": 0, "magnetic_order": "none"}, "notes_on_the_results": {"notes": ["Charges from +2 to −4 were calculated, in a supercell of 54 atoms whose images lie 12.0 Å apart. There, at one mean-value k-point, away from Γ, VASP relaxed 25 defect structures with PBEsol, and then, with r²SCAN, the best at each charge that the defect held. A relaxation stops, often at its first step in the second functional, once it is predicted to gain under 4 meV more in the first or 8 meV in the second, and that gain is counted. One that runs out of steps may have up to 50 meV left. The size correction (after Kumagai and Oba) uses a static permittivity of 13.6.", "VASP then relaxed the perfect cell and seven of the defect's structures in DD-RSH-CAM, on the same lattice. The perfect cell's atoms hardly moved. The valence-band top is the perfect cell's highest level, moved by r²SCAN's step from its k-point to the true top, and the gap of 1.5 eV is DD-RSH-CAM's by our DFT code. DD-RSH-CAM's share of exact exchange falls from 100% at short range to 9% at long range, which is the inverse of the crystal's electronic permittivity, and is half way between at 0.4 Å.", "With r²SCAN, VASP also relaxed the states that are stable or nearly so in a larger supercell, of 128 atoms whose images lie 16.0 Å apart, and corrected them likewise. That changed their energies by −0.07 eV at +2, −0.04 eV at +1, +0.12 eV at 0, +0.19 eV at −1 and −0.02 eV at −2. DD-RSH-CAM wasn't run in that cell, and its energies at those charges are given the same changes.", "As the Fermi level rises through the gap, the defect's charge goes from +2 to 0, then −2. (+2/0) lies 0.62 eV above the valence-band top and 0.91 eV below the conduction-band bottom. It takes more than one electron at once, but there the charge +1 lies 0.04 eV higher, so near that a negative U isn't shown. (0/−2) lies 1.19 eV above the valence-band top and 0.34 eV below the conduction-band bottom. It takes more than one electron at once (negative U), and there the charge −1 lies 0.13 eV higher.", "Counting from the valence-band top, the study from r²SCAN's energies, in HSE06's gap of 1.4 eV, has (+2/0) at 0.44 eV; (0/−2) at 0.99 eV. That puts (+2/0) 0.91 eV and (0/−2) 0.36 eV below HSE06's conduction-band bottom.", "At a charge of +2, it has 1 Ga at 1.64 Å, where As had 4 Ga at 2.45 Å (of which 3 Ga are now 3.08 to 3.24 Å away), and lies 0.7 Å off the site. At a charge of 0, it has 2 Ga at 1.58 to 2.56 Å, where As had 4 Ga at 2.45 Å (of which 2 Ga are now 2.72 to 3.12 Å away), and lies 0.9 Å off the site. At a charge of −2, it has 3 Ga at 1.63 to 2.47 Å, where As had 4 Ga at 2.45 Å (of which 1 Ga is now 2.92 Å away), and lies 1.1 Å off the site, and one Ga atom has moved 1.0 Å towards the defect's site.", "The defect's own relaxation in DD-RSH-CAM gained 0.02 eV at +2, 0.14 eV at +1, 0.01 eV at 0, 0.02 eV at −1, 0.01 eV at −2, 0.01 eV at −3 and 0.01 eV at −4.", "The following capture's numbers are only for information, and aren't settled, since one of its two states isn't counted as stable. At a charge of +2 the defect can capture an electron from the conduction-band bottom, which frees 0.87 eV. The atoms then move, by 7.6 amu^½ Å in mass-weighted distance, and give 0.68 eV to phonons, so the emission peaks at 0.19 eV. By the forces that set off that motion, the phonons' mean energy is 24 meV, and so the Huang–Rhys factor is 29. That makes the band 0.30 eV wide at half its height in the cold, and 0.46 eV at 300 K. The two states' parabolas cross 0.01 eV up, which is the classical barrier to capture without light. Any error in DD-RSH-CAM's gap passes into these energies. This capture is at the level (+2/+1), 0.66 eV above the valence-band top and 0.87 eV below the conduction-band bottom. That isn't among the levels above, since the state at a charge of +1 misses being stable by 0.04 eV where it comes nearest. In that state, with one unpaired electron and 35% of the atoms' spin on one Ga, it has 1 Ga at 1.62 Å, where As had 4 Ga at 2.45 Å (of which 3 Ga are now 2.72 to 3.15 Å away), and lies 0.8 Å off the site.", "The functionals r²SCAN, HSE06 and DD-RSH-CAM agree that this defect can turn positive (a donor level) or negative (an acceptor level), and that it is stable at a charge of +2, 0 and −2. A level counts here however deep it is, and needn't dope the crystal. Further charges may be stable in HSE06 and DD-RSH-CAM. Of the levels that can be compared, (+2/0) differs most: r²SCAN, HSE06 and DD-RSH-CAM put it 33%, 45% and 41% of the way up their gaps, and differ by 12% of the gap. These results aren't independent: each hybrid starts from r²SCAN's structures and spins and tries no other charge, and r²SCAN takes HSE06's band edges.", "The remaining notes are on the crystal's structure and ground state.", "At its size, the gap in r²SCAN is typically 20 to 40% too narrow, by our tests, and can be under half the real one."]}, "run_times": {"this_property": ["Our DFT code, r²SCAN DFPT permittivity and Born charges with their ground state (2 atoms, 8×8×8 k-mesh, further k-points of its own for the field's response): 8 s on 4 vCPUs (Intel Xeon).", "Our DFT code, RPA@r²SCAN dielectric matrix at one q-point with its ground state (2 atoms, 2×2×2 k-mesh, 408 empty bands, 150 eV screening cutoff): 3 s on 4 vCPUs (Intel Xeon).", "Our DFT code, DD-RSH-CAM single point (2 atoms, 7×7×7 k-mesh): 7 s on 16 vCPUs (Intel Xeon).", "Our DFT code, DD-RSH-CAM's screened stand-in single point with band energies (2 atoms, 7×7×7 k-mesh, bands at 1 k-point): 9 s on 16 vCPUs (Intel Xeon).", "Our DFT code, r²SCAN single point (2 atoms, 6×6×6 k-mesh): 3 s on 4 vCPUs (AMD EPYC).", "Our DFT code, HSE06 single point with band energies (2 atoms, 7×7×7 k-mesh, bands at 1 k-point): 8 s on 16 vCPUs (AMD EPYC).", "Our DFT code, r²SCAN single point with band energies (2 atoms, 7×7×7 k-mesh, bands at 4 k-points): 4 s on 4 vCPUs (AMD EPYC).", "Our DFT code, r²SCAN DFPT Γ-point phonons, permittivity and Born charges with their ground state (2 atoms, 8×8×8 k-mesh, further k-points of its own for the field's response): 16 s on 4 vCPUs (Intel Xeon).", "pydefect, finite-size charge corrections, 39 runs: 1 to 4 s each on 4 vCPUs, summing to 85 s.", "Its runs, timed or not, include those on the perfect crystal, and the semilocal search for the defect's structures."]}}